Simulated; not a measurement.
{"formula": "Li2PbUO6", "space_group": "R3", "property": "electric field gradients and quadrupole couplings", "method": {"name": "r²SCAN", "program": "dft", "known_error": "In our tests on 74 crystals, 83 quadrupole couplings of various elements lay typically 10% from the measured ones, and within 25% four times in five, though small ones can be far off."}, "notes": ["The gradients are for atoms at rest. Vzz is the tensor's principal value of largest size. A coupling is the size of eQVzz/h, for the isotope's tabulated quadrupole moment Q (Stone, IAEA, INDC(NDS)-0833, 2021). A site's number counts its element's sites in the structure's order. The gradients are calculated with harder PAW data than usual, which can change the gradients at elements other than U by about a tenth.", "Spin–orbit coupling is left out, which can move the gradients at and beside Pb and U. In our tests it moved some heavy elements' by next to nothing, and Bi's in Bi₂Se₃ by over half.", "The remaining notes are on the crystal's structure and ground state.", "Where empty 5f levels set the gap, that in r²SCAN can be far narrower than a hybrid functional's, and we haven't tested it against measurement.", "With spin–orbit coupling a gap in r²SCAN is usually too narrow, so it needn't be nearer the real one than the gap without."], "structure": {"cell": {"a": 5.358, "c": 14.667}, "sites": [["Li", "3a", 0, 0, 0], ["Li", "3a", 0, 0, 0.493], ["Pb", "3a", 0, 0, 0.2166], ["U", "3a", 0, 0, 0.7145], ["O", "9b", 0.0245, 0.6838, 0.789], ["O", "9b", 0.0299, 0.3564, 0.2936]], "relaxed_in": "r²SCAN", "starting_structure": "a calculated one from the Alexandria database"}, "values": {"sites": {"Li1": {"Vzz_1e21_V_per_m2": 0.125, "asymmetry": 0.0, "isotope": "7Li", "quadrupole_coupling_size_MHz": 0.121, "highest_NQR_line_MHz": 0.06}, "Li2": {"Vzz_1e21_V_per_m2": 0.16, "asymmetry": 0.0, "isotope": "7Li", "quadrupole_coupling_size_MHz": 0.154, "highest_NQR_line_MHz": 0.077}, "Pb": {"Vzz_1e21_V_per_m2": -0.39, "asymmetry": 0.0}, "U": {"Vzz_1e21_V_per_m2": -11.6, "asymmetry": 0.0, "Vzz_axis": "along c"}, "O1": {"Vzz_1e21_V_per_m2": 6.75, "asymmetry": 0.19, "isotope": "17O", "quadrupole_coupling_size_MHz": 4.18, "highest_NQR_line_MHz": 1.24}, "O2": {"Vzz_1e21_V_per_m2": 7.94, "asymmetry": 0.18, "isotope": "17O", "quadrupole_coupling_size_MHz": 4.91, "highest_NQR_line_MHz": 1.46}}}, "ground_state": {"method": "r²SCAN", "program": "dft", "energy_above_hull_meV_per_atom": 40, "magnetic_order": "none"}, "run_times": {"this_property": ["r²SCAN single point with electric field gradients (10 atoms, 7×7×7 k-mesh, 800 eV cutoff): 56 s on 4 vCPUs (Intel Xeon)."]}}